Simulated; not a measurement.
{"formula": "Mn", "space_group": "I-43m", "property": "core-level shift in X-ray photoemission", "of": {"line": "Mn 2p", "reference": "ferromagnetic MnP, in space group 62"}, "method": {"name": "r²SCAN without spin–orbit coupling, with a core electron lifted to the Fermi level on one atom in a supercell of 29 atoms, and the valence electrons relaxed (ΔSCF). Our own script subtracts the reference crystal's result", "program": "VASP 6.6.1", "known_error": "Our only tests on magnets were ten lines of Fe, Co, Ni, NiO, Co₃Sn₂S₂, CuBi₂O₄ and VN (to which r²SCAN gives moments), of which divalent Cu's lay 1.5 eV below the measured one, and the others from 0.7 below to 0.4 above, while in ionic oxides without moments most lines were about 1 eV too high."}, "notes": ["A positive shift is a higher binding energy than the reference's. The initial-state part is from the level's depth in the ground state, and the screening part is positive where the hole is screened less well than in the reference. Satellites, vibrations and surfaces are left out.", "The level's depth is from the crystal's own cell, and the screening part from two runs of the supercell with the same settings, with the hole and without. There the hole's atom is a species of its own, and the others may have softer PAW files.", "The reference was calculated at its measured structure.", "The remaining notes are on the crystal's structure and ground state.", "A real form can lie above another if it is made at high pressure or temperature. DFT can also misrank two forms, as r²SCAN puts rutile above anatase, and hcp Co above bcc.", "r²SCAN can give a metal moments that are too large, or that the real one lacks, and can choose the wrong order.", "r²SCAN's large moments on Mn made several metals' volumes over 5% too large in our tests."], "caution": "Some of these results are doubtful; see the notes after them.", "values": {"binding_energy_shift_eV": null, "counted_from": "the Fermi level", "reference_counted_from": "the Fermi level"}, "structure": {"cell": {"a": 9.396}, "sites": [["Mn", "2a", 0, 0, 0], ["Mn", "8c", 0.1697, 0.1697, 0.1697], ["Mn", "24g", 0.0966, 0.0966, 0.7104], ["Mn", "24g", 0.1417, 0.1417, 0.4574]], "relaxed_in": "r²SCAN", "starting_structure": "a measured one from the Crystallography Open Database"}, "ground_state": {"method": "r²SCAN", "program": "our DFT code", "energy_above_hull_meV_per_atom": 119, "magnetic_order": "ferrimagnetic"}, "notes_on_the_results": {"notes": ["With the hole, its atom's moment went from 3.9 to 0.3 μB, which is more than an electron that screens it could do. The electrons have probably ended in another spin state, so these numbers aren't counted as this crystal's values.", "These are the figures that aren't counted. Mn1: 639.22 eV, which is 0.52 higher than in ferromagnetic MnP: −0.34 from the level's depth in the ground state, and +0.86 from the screening of the hole. Mn2: 639.26 eV, which is 0.56 higher than in ferromagnetic MnP: +0.12 from the level's depth in the ground state, and +0.44 from the screening of the hole. Mn3: 638.54 eV, which is 0.16 lower than in ferromagnetic MnP: +0.03 from the level's depth in the ground state, and −0.19 from the screening of the hole. Mn4: 638.67 eV, which is 0.03 lower than in ferromagnetic MnP: −0.29 from the level's depth in the ground state, and +0.27 from the screening of the hole.", "The spins were started in the crystal's ferrimagnetic order. The calculated moment on Mn, if it is real, would split the line into a multiplet. That is left out, since the level is averaged over both spins, so a spectrum's tallest peak may lie elsewhere. The hole changes its atom's valence moment from 3.4 to 2.5 μB at Mn4. A real line then has satellites, and this is the energy of its best screened part.", "In the reference, the hole changes its atom's moment from 1.9 to 0.3 μB, which is part of the screening there.", "The remaining notes are on the crystal's structure and ground state.", "Its volume ends 17% larger than in the measured structure from which it began, which is beyond the usual error.", "Another structure of this formula, in space group Im-3m, lies 119 meV per atom below the crystal."]}, "run_times": {"this_property": ["VASP, r²SCAN ground state with its core levels, 2 runs (spin-polarised): 4.5 min (8 atoms, 896 k-points) and 35 min (29 atoms, 6×6×6 k-mesh) on 16 vCPUs.", "VASP, r²SCAN ΔSCF core-level binding energy from a ground state and a core-hole run, 5 runs (4×4×4 k-mesh, spin-polarised): from 18 min to 72 min (both of those: 29 atoms) on 16 vCPUs, summing to 3.1 h.", "Together these used 60 vCPU-hours.", "Its runs, timed or not, include those on its reference."]}}